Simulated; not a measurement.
{"formula": "Cs2CdP2O7", "space_group": "Pnma", "property": "large polarons", "method": {"name": "r²SCAN, by Fröhlich's model and Feynman's solution of it, from the band masses, the Born charges and the vibrations at Γ", "program": "dft", "known_error": "In our tests on six simple semiconductors and halides, the electrons' coupling lay within 20% of the value that follows from measurements in five (listed by Devreese, arXiv:cond-mat/0004497) and was half of it in CuCl (whose measured phonon we took from memory), and holes, edges of d or f bands and compounds of Pb, Bi or Po weren't tested."}, "notes": ["Masses are in electron masses, at the polar phonons' energy from each band edge, and α is the Fröhlich coupling. The model leaves out short-range forces, which can trap a carrier whatever its α.", "The remaining notes are on the crystal's structure and ground state.", "The gap in r²SCAN is typically 20 to 30% too narrow, by our tests."], "caution": "Some of these results are doubtful; see the notes after them.", "values": {"electron_frohlich_coupling": 4.17, "electron_polaron_binding_meV": 141, "electron_polaron_mass_m_e": 1.4, "hole_frohlich_coupling": null, "hole_polaron_binding_meV": null, "hole_polaron_mass_m_e": null, "mean_longitudinal_polar_phonon_meV": 32}, "structure": {"cell": {"a": 16.369, "b": 5.532, "c": 10.029}, "sites": [["Cs", "4c", 0.0777, 0.25, 0.1468], ["Cs", "4c", 0.3926, 0.25, 0.0331], ["Cd", "4c", 0.3094, 0.25, 0.3911], ["P", "4c", 0.0893, 0.25, 0.7659], ["P", "4c", 0.2679, 0.25, 0.7331], ["O", "4c", 0.024, 0.25, 0.6604], ["O", "4c", 0.1748, 0.25, 0.6775], ["O", "4c", 0.3204, 0.25, 0.6082], ["O", "8d", 0.0916, 0.021, 0.8502], ["O", "8d", 0.2196, 0.5219, 0.3157]], "relaxed_in": "r²SCAN", "starting_structure": "a calculated one from the Materials Project"}, "ground_state": {"method": "r²SCAN", "program": "dft", "energy_above_hull_meV_per_atom": 0, "magnetic_order": "none"}, "notes_on_the_results": {"notes": ["ε∞ is 2.48 and ε₀ is 6.48, and 1/ε∞ − 1/ε₀, as a mean over directions, is 0.249. The longitudinal polar modes that screen most lie between 11 and 143 meV. One mean stands for them only roughly.", "Electrons, at Γ: the conductivity mass is 0.52, and α uses ⟨√m⟩² = 0.53. Summed over the polar modes, α is 4.17, and with a mean phonon of 32 meV the length √(ħ/2mω) is 15.1 Å. The polaron is bound by 141 meV, and its mass is 1.4.", "Holes, at Γ: their bands are flat in some direction, so they have no mass, and the model doesn't apply.", "The lowest vibration at Γ, at 7 cm⁻¹, is too near zero to tell whether the crystal would distort."]}, "run_times": {"this_property": ["r²SCAN DFPT Γ-point phonons, permittivity and Born charges with their ground state (48 atoms, 12 k-points, further k-points of its own for the field's response): 4.3 min on 16 vCPUs (Intel Xeon).", "r²SCAN single point with band energies (48 atoms, 12 k-points, bands at 56 k-points): 81 s on 16 vCPUs (Intel Xeon).", "Together these used 90 vCPU-minutes."]}}